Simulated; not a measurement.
{"formula": "Na2In2GeSe6", "space_group": "Cc", "property": "relaxed structure and ground state", "method": {"name": "optB86b-vdW", "program": "VASP 6.6.1", "in_general": "The crystal is relaxed with density functional theory in VASP, a plane-wave PAW code, using optB86b-vdW, a nonlocal van der Waals functional, with spin. DFT starts from a learned potential's guess (PET-MAD or PET-OMat) where that lies near the starting structure, and from the starting structure too where the guess goes far. A few collinear magnetic orders are tried wherever a moment survives, and the relaxation keeps the starting symmetry unless such an order lowers it. All this is at 0 K, for perfectly ordered crystals, without zero-point energy, spin–orbit coupling or a Hubbard U. VASP gives the energies, forces and stresses, and our own optimiser moves the atoms and the cell, with the stress corrected for the finite cutoff."}, "caution": "Some of these results are doubtful; see the notes after them.", "values": {"volume_Å3_per_atom": 28.76, "density_g_per_cm3": 4.31, "formation_energy_eV_per_atom": -0.665, "band_gap_eV": 1.3, "least_direct_gap_eV": 1.33, "magnetic_order": "none"}, "structure": {"cell": {"a": 12.772, "b": 8.132, "c": 12.882, "beta": 108.95}, "sites": [["Na", "4a", 0, 0.0764, 0], ["Na", "4a", 0.2167, 0.3042, 0.6726], ["In", "4a", 0.035, 0.421, 0.3138], ["In", "4a", 0.3482, 0.064, 0.009], ["Ge", "4a", 0.2891, 0.2283, 0.2553], ["Se", "4a", 0.0171, 0.2763, 0.4867], ["Se", "4a", 0.2059, 0.0019, 0.8109], ["Se", "4a", 0.21, 0.2621, 0.0625], ["Se", "4a", 0.2503, 0.4624, 0.3496], ["Se", "4a", 0.412, 0.2028, 0.6269], ["Se", "4a", 0.485, 0.2371, 0.2977]], "relaxed_in": "optB86b-vdW", "starting_structure": "a measured one from the Crystallography Open Database", "before_relaxation": {"space_group": "Cc", "cell": {"a": 12.707, "b": 8.116, "c": 12.76, "beta": 108.7}, "sites": [["Na", "4a", 0, 0.0736, 0], ["Na", "4a", 0.2173, 0.317, 0.6601], ["In", "4a", 0.0325, 0.4233, 0.3082], ["In", "4a", 0.3487, 0.0663, 0.0032], ["Ge", "4a", 0.2877, 0.2244, 0.2525], ["Se", "4a", 0.0147, 0.2762, 0.4789], ["Se", "4a", 0.208, 0.006, 0.8069], ["Se", "4a", 0.2128, 0.2582, 0.0606], ["Se", "4a", 0.2452, 0.4588, 0.341], ["Se", "4a", 0.4122, 0.1953, 0.6214], ["Se", "4a", 0.4817, 0.2344, 0.2987]]}}, "measured": ["Measured at an unlisted temperature: a = 12.707 Å, b = 8.116 Å, c = 12.760 Å and β = 108.70° (Zhou et al., Dalton Transactions, 2016; COD 7038848). The relaxed volume is 1.5% larger. In the measured cell, the relaxed fractional coordinates put every atom within 0.15 Å of its measured place."], "notes_on_the_results": {"notes": ["Relaxed Na₂In₂GeSe₆: space group Cc, 22 atoms in the primitive cell, 28.76 Å³ per atom, 4.31 g/cm³", "Neighbours: Na1 has 5 Se at 2.89 to 3.16 Å [distorted NaSe₅ trigonal bipyramid]. Na2 has 4 Se at 2.86 to 3.07 Å [NaSe₄, with angles of 95 to 125°]. In1 and In2 have 4 Se at 2.59 to 2.66 Å [InSe₄ tetrahedron, angles 93 to 119°]. Ge has 4 Se (2 at 2.37, 1 at 2.38 and 1 at 2.40 Å) [GeSe₄ tetrahedron, angles 104 to 120°]. Se1 and Se5 have 2 In at 2.59 to 2.62 Å and 2 Na at 2.86 to 2.89 Å. Se2, Se3 and Se6 have 1 Ge at 2.37 to 2.38 Å, 1 In at 2.64 to 2.66 Å and 1 Na at 2.95 to 3.07 Å. Se4 has 1 Ge at 2.40 Å, 1 In at 2.66 Å and 2 Na at 2.89 and 3.16 Å. The shortest In–Ge distance is 3.74 Å, Na–Ge 3.77 Å and In–In 3.99 Å.", "DFT ends in this structure from a learned potential's guess. From the starting structure it ends in a similar one, which isn't clearly lower.", "Formation energy: −0.665 eV per atom, from bcc Na (space group Im-3m), tetragonal In (space group I4/mmm), Ge (space group Fd-3m) and trigonal Se (space group P3_121).", "Magnetism: no moments survive from a start with parallel spins.", "Band gap (optB86b-vdW): 1.30 eV, indirect, from a point near k = (0, 0.25, 0) to Γ. At their nearest, the two edges' k-points lie 0.19 Å⁻¹ apart. The least direct gap is 1.33 eV, at Γ. Here k is in the reciprocal axes of the conventional cell."]}, "run_times": {"this_calculation": ["The learned potential PET-MAD, first guess at the structure, which DFT may not use (22 atoms): 12 s on 4 vCPUs (AMD EPYC).", "VASP, optB86b-vdW single point, 4 runs (22 atoms): from 82 s (9 k-points, spin-polarised, light settings) to 3.6 min (32 k-points) on 32 vCPUs (AMD EPYC), summing to 10 min.", "The learned potential PET-OMat, finite-difference Hessian to precondition DFT's relaxation, 3 runs (22 atoms): 11 to 16 s each on 4 vCPUs, summing to 40 s.", "VASP, optB86b-vdW relaxation, 3 runs (22 atoms): from 3.8 min to 16 min (both of those: 9 k-points, 4 steps) on 32 vCPUs, summing to 24 min.", "VASP, optB86b-vdW single point with band energies (22 atoms, 18 k-points, bands at 64 k-points): 7.4 min on 32 vCPUs (AMD EPYC).", "Together these used 22 vCPU-hours."]}}